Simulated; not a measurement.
{"formula": "SrAg2Zn", "space_group": "Pnma", "property": "electric field gradients and quadrupole couplings", "method": {"name": "r²SCAN", "program": "dft", "known_error": "In our tests on 74 crystals, 83 quadrupole couplings of various elements lay typically 10% from the measured ones, and within 25% four times in five, though small ones can be far off."}, "notes": ["The gradients are for atoms at rest. Vzz is the tensor's principal value of largest size. A coupling is the size of eQVzz/h, for the isotope's tabulated quadrupole moment Q (Stone, IAEA, INDC(NDS)-0833, 2021)."], "caution": "Some of these results are doubtful; see the notes after them.", "values": {"sites": {"Sr": {"Vzz_1e21_V_per_m2": 3.8, "asymmetry": 0.79, "isotope": "87Sr", "quadrupole_coupling_size_MHz": 28.0, "highest_NQR_line_MHz": 4.43}, "Ag": {"Vzz_1e21_V_per_m2": -7.36, "asymmetry": 0.97}, "Zn": {"Vzz_1e21_V_per_m2": 4.26, "asymmetry": 0.2, "Vzz_axis": "at 61° to its shortest bond (to Ag)", "isotope": "67Zn", "quadrupole_coupling_size_MHz": 12.6, "highest_NQR_line_MHz": 3.75}}}, "structure": {"cell": {"a": 8.189, "b": 7.379, "c": 5.92}, "sites": [["Sr", "4c", 0.0358, 0.25, 0.1302], ["Ag", "8d", 0.1706, 0.0593, 0.5947], ["Zn", "4c", 0.3758, 0.25, 0.8629]], "relaxed_in": "r²SCAN", "starting_structure": "a calculated one from the Alexandria database"}, "ground_state": {"method": "r²SCAN", "program": "dft", "energy_above_hull_meV_per_atom": 30, "magnetic_order": "none"}, "notes_on_the_results": {"notes": ["At Sr and Ag, a coarser mesh of k-points may change the gradient by up to a quarter, or by 0.04 × 10²¹ V/m² where it is small.", "Where the asymmetry is near 1, Vzz's sign and axis say little."]}, "run_times": {"this_property": ["r²SCAN single point with electric field gradients, 2 runs (16 atoms): 18 s (240 k-points) and 30 s (560 k-points) on 16 vCPUs (AMD EPYC)."]}}